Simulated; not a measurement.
{"formula": "Cs2CuNiCl6", "space_group": "I4/mmm", "property": "band gap", "method": {"name": "HSE06, without phonons or spin–orbit coupling", "program": "dft", "known_error": "In our tests on 44 magnetic insulators of 3d metals, HSE06 missed the measured gap, mostly an edge of absorption, by 0.7 eV on average, and was usually too wide."}, "notes": ["Whether the gap is direct is judged in the zone of the magnetic cell, which is twice as large as the crystal's primitive cell and folds its bands.", "The remaining notes are on the crystal's structure and ground state.", "r²SCAN binds monovalent Cu in halides too weakly against divalent Cu and the metal, by 0.3 to 0.5 eV for each Cu atom in our tests against measurement. So it makes the real CuCl, CuBr and CuI unstable, and halides with less Cu too stable.", "r²SCAN+U+rVV10 can choose the wrong magnetic order, or give one to a crystal that really has none."], "caution": "The crystal's structure or ground state is in some doubt; see the notes after the results.", "structure": {"cell": {"a": 6.86, "c": 10.491}, "sites": [["Cs", "4d", 0, 0.5, 0.25], ["Cu", "2a", 0, 0, 0], ["Ni", "2b", 0, 0, 0.5], ["Cl", "4e", 0, 0, 0.2825], ["Cl", "8h", 0.2379, 0.2379, 0]], "relaxed_in": "r²SCAN+U+rVV10 (U = 2.4 eV on Ni)", "starting_structure": "a calculated one from the Alexandria database"}, "values": {"band_gap_eV": 2.37, "gap_type": "indirect", "least_direct_gap_eV": 2.47, "sizes_of_the_largest_moments_within_atomic_spheres_μB": {"Ni": 1.66, "Cu": 0.61}}, "ground_state": {"method": "r²SCAN+U+rVV10", "program": "dft", "energy_above_hull_meV_per_atom": 48, "band_gap_eV": 1.07, "magnetic_order": "antiferromagnetic", "kind_of_order_is_decided_in_this_method": false}, "notes_on_the_results": {"notes": ["The remaining notes are on the crystal's structure and ground state.", "The crystal's relaxation moved far from the starting structure.", "Against the structure on which the magnetic orders were first compared, the lowest one's relaxation strains the crystal by up to 5.4% and shifts atoms by up to 0.22 Å."]}, "run_times": {"this_property": ["HSE06 single point with band energies (20 atoms, 16 k-points, bands at 3 k-points, spin-polarised): 56 s on 16 vCPUs (Intel Xeon)."]}}